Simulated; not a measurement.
{"title": "The residual resistivity of amorphous Ru65Nb35", "composition, at.%": {"Ru": 65.0, "Nb": 35.0}, "series": ["The residual resistivity of amorphous Nb–Ru"], "method": "The Kubo–Greenwood formula, summed by our own script on the levels and velocities of plane-wave PAW DFT in VASP 6.6.1, in r²SCAN, PBEsol and LDA, all on structures that PBEsol relaxed at 400 eV on 2×2×2 k-points. Each method has one self-consistent run on each cell, on 8 other inequivalent k-points, at 400 eV, with a Gaussian smearing of 0.1 eV and the PBE PAW datasets Nb_pv and Ru. The runs have no spin, and no moments were tried. A periodic cell conducts perfectly by itself, so each one's conductivity, as a mean over directions, was summed with an added scattering rate η of 0.1 to 0.5 eV (a Lorentzian's half width), and fitted to 1/(ρ + aη) + cη. The result is the cells' mean ρ, and the extrapolation is our own. The atoms are at rest, so it leaves out phonons, as well as grain boundaries, surfaces, spin–orbit coupling and localisation beyond the cell.", "structures found by": "Three glasses of 140 atoms in a cube were quenched on the learned potential PET-MAD-XS, which has no spin, with every mass set to 40 u. Each random packing was held at 4200 K for 4 ps, cooled to 1260 K at a fixed volume, in 20 ps, and then further at zero pressure. The learned potential PET-MAD relaxed its atoms, and PBEsol then relaxed those and its volume. That is a far faster quench than any real one, and a deposited film may be less dense, differently ordered, partly crystalline or of several phases.", "our tests": "We haven't tested the size of the glass's cell, or the speed of its quench.", "lab check": "This method missed its lab check on glasses. r²SCAN (or PBEsol, for one with moments) was off by a factor of 1.5 on average, where our limit for passing is 1.35, against the measured resistivities of 14 amorphous alloys of transition metals with Si, Al or N. It was too low for 12 of them, and sevenfold too low for the richest in Si. It also put two of Ti with Si in the wrong order, among three pairs that differ only in composition. All were of two elements, only one had N, and none had Cu, Ru, Rh, Ir, B, C, O or two transition metals.", "results": {"r²SCAN": {"the residual resistivity, in µΩ·cm": 121, "the same from each cell alone, µΩ·cm": [121, 119, 121], "the same from η of 0.2 to 0.6 eV, µΩ·cm": 120, "states at the Fermi level, per eV and atom": 0.85}, "PBEsol": {"the residual resistivity, in µΩ·cm": 115, "the same from each cell alone, µΩ·cm": [115, 114, 115], "the same from η of 0.2 to 0.6 eV, µΩ·cm": 114, "states at the Fermi level, per eV and atom": 0.92}, "LDA": {"the residual resistivity, in µΩ·cm": 113, "the same from each cell alone, µΩ·cm": [114, 113, 114], "the same from η of 0.2 to 0.6 eV, µΩ·cm": 112, "states at the Fermi level, per eV and atom": 0.92}}, "the methods' range, as % of their mean": 7, "each element's rough share of the states at the Fermi level within the atoms' spheres, in r²SCAN, %": {"Ru": 74, "Nb": 26}, "the relaxed cells, in PBEsol": {"density, g/cm³": 10.7, "shortest and typical distance from an atom of the first element to the nearest of the second, Å": {"Nb–Nb": [2.68, 2.95], "Nb–Ru": [2.4, 2.55], "Ru–Ru": [2.38, 2.55]}}, "the first cell": {"vectors, Å": [[12.889, 0.0, 0.0], [0.0, 12.889, 0.0], [0.0, 0.0, 12.889]], "atoms, Å": [["Nb", 9.12, 6.01, 8.67], ["Nb", 6.14, 4.61, 11.68], ["Nb", 6.39, 7.4, 5.01], ["Nb", 7.9, 10.25, 11.87], ["Nb", 0.47, 4.29, 12.56], ["Nb", 10.28, 1.04, 2.92], ["Nb", 3.13, 0.91, 1.32], ["Nb", 5.26, 1.26, 8.72], ["Nb", 12.39, 11.84, 4.28], ["Nb", 5.74, 7.89, 2.06], ["Nb", 0.99, 12.29, 10.52], ["Nb", 10.31, 9.88, 10.36], ["Nb", 6.94, 2.98, 6.69], ["Nb", 10.48, 7.76, 2.02], ["Nb", 5.79, 11.45, 7.71], ["Nb", 3.79, 4.25, 1.18], ["Nb", 7.75, 10.23, 5.93], ["Nb", 4.28, 2.35, 11.57], ["Nb", 1.83, 8.91, 1.58], ["Nb", 0.64, 6.48, 10.69], ["Nb", 0.46, 3.43, 4.11], ["Nb", 5.09, 4.09, 9.03], ["Nb", 0.9, 5.87, 1.96], ["Nb", 8.13, 1.03, 8.95], ["Nb", 1.15, 6.14, 6.14], ["Nb", 0.17, 10.5, 12.76], ["Nb", 12.0, 8.5, 4.73], ["Nb", 9.89, 1.75, 6.77], ["Nb", 6.12, 3.05, 3.32], ["Nb", 6.87, 8.24, 8.06], ["Nb", 3.89, 9.07, 3.99], ["Nb", 3.17, 2.34, 4.16], ["Nb", 10.62, 7.1, 12.01], ["Nb", 0.27, 0.82, 0.41], ["Nb", 2.59, 5.02, 8.51], ["Nb", 12.53, 8.49, 7.8], ["Nb", 7.55, 7.37, 12.78], ["Nb", 4.26, 11.03, 2.17], ["Nb", 2.34, 9.0, 11.18], ["Nb", 2.91, 11.01, 6.22], ["Nb", 4.17, 9.17, 8.84], ["Nb", 11.97, 2.0, 10.92], ["Nb", 9.86, 10.71, 3.18], ["Nb", 7.44, 12.66, 4.08], ["Nb", 10.73, 3.48, 8.63], ["Nb", 2.35, 1.86, 8.96], ["Nb", 7.65, 0.61, 12.47], ["Nb", 9.5, 11.6, 7.87], ["Nb", 9.83, 6.06, 4.32], ["Ru", 6.04, 9.98, 0.51], ["Ru", 8.27, 9.27, 1.7], ["Ru", 12.76, 5.56, 8.32], ["Ru", 10.68, 3.82, 12.73], ["Ru", 7.37, 4.92, 4.69], ["Ru", 11.84, 1.55, 5.13], ["Ru", 5.07, 9.27, 6.31], ["Ru", 11.12, 6.66, 6.62], ["Ru", 5.71, 2.36, 0.74], ["Ru", 5.15, 12.5, 0.12], ["Ru", 4.89, 6.48, 12.75], ["Ru", 9.63, 8.84, 7.94], ["Ru", 11.25, 4.87, 10.56], ["Ru", 8.65, 3.87, 2.63], ["Ru", 2.93, 4.49, 11.17], ["Ru", 11.77, 12.58, 6.89], ["Ru", 3.92, 6.69, 10.31], ["Ru", 4.67, 10.58, 11.19], ["Ru", 5.78, 8.37, 11.02], ["Ru", 12.34, 9.63, 2.41], ["Ru", 6.51, 6.29, 9.75], ["Ru", 6.69, 2.31, 10.79], ["Ru", 5.16, 11.68, 4.94], ["Ru", 4.0, 2.93, 6.95], ["Ru", 1.57, 10.18, 4.12], ["Ru", 9.09, 5.58, 0.76], ["Ru", 2.7, 11.23, 12.74], ["Ru", 9.77, 12.57, 5.17], ["Ru", 1.93, 7.52, 8.76], ["Ru", 7.86, 6.64, 2.76], ["Ru", 11.88, 2.78, 1.79], ["Ru", 8.54, 7.17, 6.34], ["Ru", 6.22, 12.43, 10.45], ["Ru", 2.34, 6.54, 12.64], ["Ru", 12.79, 9.15, 10.54], ["Ru", 1.52, 7.58, 3.89], ["Ru", 12.12, 11.13, 8.95], ["Ru", 7.86, 1.47, 2.06], ["Ru", 4.48, 6.73, 7.62], ["Ru", 3.57, 11.85, 8.96], ["Ru", 7.49, 0.23, 6.63], ["Ru", 1.69, 10.16, 8.7], ["Ru", 9.07, 12.25, 10.7], ["Ru", 11.47, 12.15, 11.65], ["Ru", 8.39, 2.23, 4.68], ["Ru", 11.35, 5.22, 1.93], ["Ru", 3.37, 6.84, 2.13], ["Ru", 9.33, 11.79, 0.58], ["Ru", 1.4, 11.64, 2.06], ["Ru", 9.34, 2.53, 10.83], ["Ru", 8.16, 3.22, 0.14], ["Ru", 0.74, 3.7, 9.88], ["Ru", 8.44, 7.98, 10.38], ["Ru", 12.36, 5.88, 4.27], ["Ru", 10.6, 10.16, 6.01], ["Ru", 0.6, 0.94, 3.08], ["Ru", 0.28, 10.49, 6.44], ["Ru", 6.59, 9.84, 3.69], ["Ru", 1.73, 1.96, 11.68], ["Ru", 1.58, 3.55, 6.65], ["Ru", 5.44, 1.43, 5.28], ["Ru", 2.91, 12.64, 3.89], ["Ru", 3.51, 0.08, 11.07], ["Ru", 5.12, 5.48, 3.3], ["Ru", 10.44, 1.24, 0.17], ["Ru", 5.27, 0.56, 2.71], ["Ru", 1.38, 1.12, 5.62], ["Ru", 11.9, 4.04, 6.29], ["Ru", 6.79, 5.56, 7.26], ["Ru", 4.94, 4.77, 5.71], ["Ru", 6.58, 4.92, 1.26], ["Ru", 7.57, 10.42, 9.28], ["Ru", 10.88, 0.54, 9.23], ["Ru", 12.8, 7.8, 0.24], ["Ru", 12.72, 1.98, 7.75], ["Ru", 3.71, 6.88, 5.2], ["Ru", 7.22, 11.73, 1.77], ["Ru", 3.68, 0.42, 6.76], ["Ru", 8.72, 5.22, 11.18], ["Ru", 11.11, 7.28, 9.51], ["Ru", 3.92, 8.81, 0.22], ["Ru", 1.66, 3.07, 1.72], ["Ru", 11.65, 12.07, 1.64], ["Ru", 2.58, 4.96, 3.95], ["Ru", 10.54, 9.56, 0.11], ["Ru", 1.31, 12.6, 7.85], ["Ru", 8.98, 8.62, 4.22], ["Ru", 7.79, 3.78, 9.01], ["Ru", 2.24, 8.57, 6.46], ["Ru", 10.67, 3.61, 4.07], ["Ru", 9.26, 4.43, 6.46]]}, "run_times": ["melting and quenching, on the learned potential PET-MAD-XS, 3 runs (140 atoms): 724 to 790 s each on 4 vCPUs (Intel Xeon).", "relaxations with the learned potential PET-MAD, and not DFT, 3 runs (140 atoms): 29 to 35 s each on 4 vCPUs (Intel Xeon).", "PBEsol relaxation, in VASP, 7 runs (140 atoms): 899 to 4,895 s each on 32 vCPUs (AMD EPYC).", "r²SCAN single point with optical matrix elements, in VASP, 3 runs (140 atoms): 1,796 to 4,191 s each on 32 vCPUs (AMD EPYC).", "PBEsol single point with optical matrix elements, in VASP, 3 runs (140 atoms): 1,413 to 2,747 s each on 32 vCPUs (AMD EPYC).", "LDA single point with optical matrix elements, in VASP, 3 runs (140 atoms): 1,725 to 2,659 s each on 32 vCPUs (AMD EPYC, Intel Xeon)."]}